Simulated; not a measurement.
{"formula": "Cu2HgSiS4", "space_group": "Pmn2_1", "property": "barrier to an ion's migration", "of": {"ion": "Cu", "charge": 1, "mechanism": "interstitial", "path": "the easiest"}, "method": {"name": "r²SCAN in a supercell, on paths from nudged elastic bands in the learned potential PET-MAD", "program": "The DFT code, with UPET 0.3.1 and ASE 3.30 for the paths", "known_error": "For insulators' own interstitials we have compared only four barriers with measurements, and plain r²SCAN was 0.2 to 0.4 eV too low for F in three fluorites, and 0.06 for Ag in AgBr."}, "notes": ["The barrier is the least energy, above the lowest form of one isolated interstitial, at which the hops that were found join into an endless path. The energy to make the interstitial, its binding to other defects, and zero-point motion are left out.", "The supercell has 64 atoms and repeats every 11.8 Å, with the crystal's lattice held. The interstitial is made by adding Cu⁺, against a uniform background charge, so no polaron goes with it.", "The potential's own figures, the hops' lengths, the neighbours at the saddle and the size corrections come from structures that the learned potential PET-MAD relaxed and DFT didn't. The potential was trained on r²SCAN, and has no notion of charge.", "Each energy has its own size correction, for the strain between the defect and its periodic copies, which the potential finds in a cell of 256 atoms.", "The search follows a limited number of forms and hops, and can miss a lower path.", "Fixed settings of the search for hops, unless a run says otherwise: BFGS relaxes the defect's forms to 0.015 eV/Å or for 150 steps, whichever comes first. Each hop is first relaxed halfway along, in up to 5 of the roomiest ways past the atoms in between. Only hops that may bear on a barrier, and a few more, get a band, by one of those ways. Another way gets one only if its middle lies below that band's top, so a lower way can be missed. A band starts with 5 to 9 images between its ends, and has springs of 1 eV/Å² and the improved tangent. FIRE moves it to 0.3 eV/Å or for 25 steps, and then, with its top image climbing and looser limits for the others, to 0.04 eV/Å or for 80 steps. A band that passes a resting place is split there. A top image that hasn't settled is then moved on its own, by BFGS. A hop is given up if its ends relax to other places, if over 0.12 eV/Å is left on its top image, or if an atom jumps over 2.2 Å between images. In a larger cell BFGS relaxes each form and saddle to 0.01 eV/Å or for 110 steps, with a saddle kept from moving along its band. Any band still running 120 minutes into the search is stopped, and so is any relaxation at 180 minutes.", "Fixed settings of DFT's correction of a hop: it takes up to 10 quasi-Newton steps, which start from the potential's force constants and move no atom over 0.2 Å. They end once the next is predicted to change the energy by under 0.02 eV, or 0.06 after the last that is allowed, and that change is added. A saddle whose first forces reach 0.15 eV/Å (rms) is also tested by a step off it, if any step is left.", "The values leave out spin–orbit coupling.", "The remaining notes are on the crystal's structure and ground state.", "r²SCAN puts Cu's and Ag's filled d levels too high, so such a compound's gap is typically 0.6 to 1.1 eV too narrow, and can close."], "values": {"barrier_eV": 0.31, "path_crosses_the_crystal": "along c", "hops_calculated_in_DFT": [{"between": "form B and form C", "length_Å": 1.39, "saddle_above_the_lowest_form_eV": 0.27}, {"between": "form B and form C", "atoms_move_by_Å": [2.25, 1.92], "saddle_above_the_lowest_form_eV": 0.31}], "energy_above_the_lowest_form_eV": {"form A": 0.0, "form B": 0.08, "form C": 0.26}, "neighbours_of_the_ion_that_moves_farthest": {"at_the_limiting_saddle": "3 S at 2.19 to 2.34 Å and 1 Hg at 3.03 Å", "nearest_other_atom_there": "Cu at 2.45 Å", "nearest_S_there_had_they_not_moved": "1.99 to 2.27 Å"}, "size_correction_in_the_barrier_eV": -0.01, "by_the_learned_potential_alone": {"barrier_eV": 0.3, "energies_along_the_limiting_hop_without_size_correction_eV": [0.12, 0.17, 0.24, 0.31, 0.31, 0.28, 0.19], "limiting_hop_bows_by_Å": 0.4}}, "structure": {"cell": {"a": 7.609, "b": 6.447, "c": 6.266}, "sites": [["Cu", "4b", 0.2489, 0.1734, 0], ["Hg", "2a", 0, 0.3478, 0.4948], ["Si", "2a", 0, 0.6813, 0.0055], ["S", "2a", 0, 0.3576, 0.0893], ["S", "2a", 0, 0.7116, 0.6647], ["S", "4b", 0.2228, 0.8407, 0.1362]], "relaxed_in": "r²SCAN", "starting_structure": "a calculated one from the Materials Project"}, "ground_state": {"method": "r²SCAN", "program": "dft", "energy_above_hull_meV_per_atom": 0, "magnetic_order": "none"}, "notes_on_the_results": {"notes": ["As the potential relaxes it, without DFT, the interstitial can rest in several forms. Form A is at (0.32, 0.54, 0.15), with 2 S at 2.19 Å and 1 Hg at 2.59 Å. Form B, which is 0.11 eV higher, is at (0.17, 0.26, 0.33), with 2 S at 2.18 Å and 1 Hg at 2.53 Å. Form C, which is 0.22 eV higher, is at (0.25, 0.07, 0.32), with 2 S at 2.19 Å, 1 more S at 2.60 Å and 1 Si at 2.83 Å. Form D, which is 0.27 eV higher, is at (0.00, 0.06, 0.62), with 3 S at 2.26 to 2.34 Å and 1 Hg at 2.55 Å.", "For the lowest interstitial, the limiting saddle and the other forms, DFT's energy is that of a structure which the potential relaxed and DFT didn't, since DFT's forces on it were already small.", "On the potential's interstitial and saddle, r²SCAN found forces of 0.04 eV/Å (rms), for which the change from relaxing, under 0.02 eV, was only estimated.", "Of 23 candidate hops, the potential has a finished band for 20. With no correction for the cell's size, it has the limiting hop's top at 0.31 eV. The lowest hops that this calculation left to the potential are one from form A to form C, in which 2 atoms move together, by 2.59 and 1.92 Å, with its top at 0.34 eV; one from form A to form B, of 2.39 Å, at 0.35 eV; one from form B to form B, of 2.60 Å along a, at 0.38 eV. Those with no finished band include one from form C to form D, in which 2 atoms move, by 2.52 and 1.92 Å, whose roughly relaxed middle lies at 0.54 eV.", "By the potential alone, on structures that it relaxed and with its size corrections, joining hops into one network in the bc plane takes 0.09 eV more than its own easiest path.", "Joining hops into one network in all three directions takes 0.42 eV, by a calculation that rests partly on structures which only the potential relaxed.", "In the supercell the potential has 0.31 eV for the saddle that limits its own easiest path, and on the same structures, with no atom moved, a second potential, PET-OMat, has 0.27 eV."]}, "run_times": {"this_property": ["The learned potential PET-MAD, relaxations and nudged elastic bands for an interstitial's hops, then single points of the smaller cell in PET-OMat (65 atoms, at least 20 paths, minima and saddles relaxed again with 257 atoms): 12 min on 16 vCPUs (Intel Xeon).", "The learned potential PET-MAD, finite-difference Hessian to precondition DFT's steps, 5 runs (65 atoms): 45 to 48 s each on 4 vCPUs (AMD EPYC), summing to 3.9 min.", "r²SCAN single point, 6 runs (65 atoms, 4 k-points, charged cell): 12 to 17 s each on 16 vCPUs (AMD EPYC), summing to 84 s.", "Together these used 3.9 vCPU-hours."]}}